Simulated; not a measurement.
{"formula": "MgMoO4", "space_group": "C2/m", "property": "relaxed structure and ground state", "method": {"name": "r²SCAN+rVV10", "program": "dft", "in_general": "The crystal is relaxed with density functional theory in a plane-wave PAW code, using r²SCAN+rVV10, with spin. That is r²SCAN, a meta-GGA functional, with the nonlocal rVV10 term for dispersion forces. DFT starts from a learned potential's guess (PET-MAD or PET-OMat) where that lies near the starting structure, and from the starting structure too where the guess goes far. A few collinear magnetic orders are tried wherever a moment survives, and the relaxation keeps the starting symmetry unless such an order lowers it. All this is at 0 K, for perfectly ordered crystals, without zero-point energy, spin–orbit coupling or a Hubbard U."}, "structure": {"cell": {"a": 10.253, "b": 9.233, "c": 7.027, "beta": 107.36}, "sites": [["Mg", "4g", 0, 0.179, 0], ["Mg", "4i", 0.2008, 0, 0.3573], ["Mo", "4h", 0, 0.2489, 0.5], ["Mo", "4i", 0.2691, 0, 0.9045], ["O", "4i", 0.1404, 0, 0.0394], ["O", "4i", 0.1979, 0, 0.6439], ["O", "8j", 0.0416, 0.1524, 0.3028], ["O", "8j", 0.1346, 0.3434, 0.0282], ["O", "8j", 0.1426, 0.3552, 0.6095]], "relaxed_in": "r²SCAN+rVV10", "starting_structure": "a measured one from the Crystallography Open Database", "before_relaxation": {"space_group": "C2/m", "cell": {"a": 10.157, "b": 9.246, "c": 7.03, "beta": 105.9}, "sites": [["Mg", "4g", 0, 0.1766, 0], ["Mg", "4i", 0.1986, 0, 0.3593], ["Mo", "4h", 0, 0.2534, 0.5], ["Mo", "4i", 0.2712, 0, 0.9047], ["O", "4i", 0.1393, 0, 0.0383], ["O", "4i", 0.2003, 0, 0.6318], ["O", "8j", 0.0387, 0.1513, 0.3036], ["O", "8j", 0.1309, 0.3482, 0.0225], ["O", "8j", 0.1342, 0.3573, 0.6113]]}}, "values": {"volume_Å3_per_atom": 13.23, "density_g_per_cm3": 3.85, "formation_energy_eV_per_atom": -2.512, "cohesive_energy_eV_per_atom": 5.71, "band_gap_eV": 4.08, "least_direct_gap_eV": 4.12, "magnetic_order": "none"}, "measured": ["Measured at 293 K: a = 10.157 Å, b = 9.246 Å, c = 7.030 Å and β = 105.90° (Gemmi et al., Journal of Applied Crystallography, 2015; COD 2300504). The relaxed volume is the same. In the measured cell, the relaxed fractional coordinates put every atom within 0.10 Å of its measured place."], "notes_on_the_results": {"notes": ["Relaxed MgMoO₄: space group C2/m, 24 atoms in the primitive cell, 13.23 Å³ per atom, 3.85 g/cm³", "Neighbours: Mg1 and Mg2 have 6 O at 2.02 to 2.15 Å [MgO₆ octahedron, angles 80 to 99°]. Mo1 and Mo2 have 4 O at 1.73 to 1.84 Å [MoO₄ tetrahedron, angles 105 to 121°]. O1 has 1 Mo at 1.84 Å and 3 Mg (1 at 2.13 and 2 at 2.15 Å). O2, O4 and O5 have 1 Mo at 1.73 to 1.76 Å and 1 Mg at 2.02 to 2.05 Å. O3 has 1 Mo at 1.80 Å and 2 Mg at 2.06 and 2.10 Å. The shortest Mg–Mg distance is 3.19 Å and Mg–Mo 3.43 Å.", "Formation energy: −2.512 eV per atom, from hcp Mg (space group P6_3/mmc), bcc Mo (space group Im-3m) and O₂ molecules.", "Magnetism: no moments survive from a start with parallel spins.", "Band gap (r²SCAN+rVV10): 4.08 eV, indirect, from the zone-boundary point k = (1, 0, 0) to Γ. The least direct gap is 4.12 eV, at Γ. Here k is in the reciprocal axes of the conventional cell."]}, "run_times": {"this_calculation": ["r²SCAN+rVV10 single point, 2 runs (24 atoms): 6 s (147 k-points) and 8 s (36 k-points, spin-polarised) on 16 vCPUs (AMD EPYC).", "r²SCAN+rVV10 relaxation (24 atoms, 36 k-points, 7 steps): 7 s on 16 vCPUs (AMD EPYC).", "r²SCAN+rVV10 single point with band energies, 4 runs (24 atoms, 36 k-points): from 5 s (bands at 17 k-points) to 9 s (bands at 77 k-points) on 16 vCPUs (AMD EPYC), summing to 26 s.", "Together these used 13 vCPU-minutes."]}}